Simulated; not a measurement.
{"formula": "Ca3NiSb3", "space_group": "C2/m", "property": "relaxed structure and formation energy", "method": {"name": "r²SCAN+rVV10", "program": "dft"}, "notes": ["A learned potential took the relaxation's first steps, and DFT finished it. No distortion of lower symmetry was looked for, except any that an order of spins or orbitals brings, so the crystal may be unstable against one.", "The values with spin–orbit coupling rest on a further run, with no atom moved. All the others leave it out.", "The hull is built from a list of measured and predicted phases of these elements, in the same method. Most of those were relaxed by a learned potential and then loosely by DFT, which in a few left the potential's cell as it was.", "In our tests the cohesive energies of 22 transition metals missed by 0.4 eV per atom on average, and a compound carries its elements' errors in proportion.", "The states at the Fermi level are averaged over about 0.1 eV.", "A label such as Ca1 counts that element's sites, in the structure's order.", "The formation energy is relative to fcc Ca, ferromagnetic fcc Ni and rhombohedral Sb.", "Our list of phases has no other structure of this formula, so none was compared."], "structure": {"cell": {"a": 11.494, "b": 4.409, "c": 14.865, "beta": 106.66}, "sites": [["Ca", "4i", 0.038, 0, 0.393], ["Ca", "4i", 0.0664, 0, 0.9126], ["Ca", "4i", 0.2595, 0, 0.2329], ["Ni", "4i", 0.2665, 0, 0.6013], ["Sb", "4i", 0.3398, 0, 0.9212], ["Sb", "4i", 0.3414, 0, 0.4506], ["Sb", "4i", 0.4443, 0, 0.7521]], "relaxed_in": "r²SCAN+rVV10", "before_relaxation": {"source": "a calculated one from the Alexandria database", "space_group": "C2/m", "cell": {"a": 11.616, "b": 4.439, "c": 15.02, "beta": 106.54}, "sites": [["Ca", "4i", 0.0382, 0, 0.3926], ["Ca", "4i", 0.0666, 0, 0.9121], ["Ca", "4i", 0.2588, 0, 0.2325], ["Ni", "4i", 0.2673, 0, 0.603], ["Sb", "4i", 0.3404, 0, 0.923], ["Sb", "4i", 0.3415, 0, 0.4511], ["Sb", "4i", 0.4454, 0, 0.7529]]}}, "values": {"formation_energy_eV_per_atom": -0.883, "energy_above_hull_meV_per_atom": 83, "cohesive_energy_eV_per_atom": 3.73, "band_gap_eV": 0.0, "states_at_fermi_level_per_eV_per_atom": 0.38, "unenhanced_sommerfeld_coefficient_mJ_per_K2_per_mol_of_atoms": 0.9, "density_g_per_cm3": 5.01, "volume_Å3_per_atom": 25.78, "magnetic_order": "none", "formation_energy_with_spin_orbit_eV_per_atom": -0.883, "band_gap_with_spin_orbit_eV": 0.0, "states_at_fermi_level_with_spin_orbit_per_eV_per_atom": 0.39, "dimensions_of_bonding": 3, "is_polar": false, "nearest_neighbours_Å": {"Ni–Sb": 2.54, "Sb–Sb": 3.08, "Ca–Sb": 3.1}, "neighbours": {"Ca1": "7 Sb at 3.13 to 3.44 Å, 4 Ni (2 at 3.13, 1 at 3.44 and 1 at 3.52 Å) and 4 Ca (1 at 3.53, 1 at 3.95 and 2 at 4.05 Å)", "Ca2": "7 Sb (1 at 3.11, 4 at 3.26 and 2 at 3.44 Å) and 4 Ca (1 at 3.37, 1 at 3.75 and 2 at 4.00 Å)", "Ca3": "6 Sb at 3.10 to 3.35 Å, 2 Ni at 3.38 Å and 6 Ca at 3.75 to 4.05 Å", "Ni": "4 Sb (2 at 2.54, 1 at 2.56 and 1 at 2.62 Å) and 6 Ca at 3.13 to 3.52 Å", "Sb1": "1 Sb at 3.08 Å and 7 Ca at 3.11 to 3.44 Å", "Sb2": "3 Ni (2 at 2.54 and 1 at 2.62 Å) and 6 Ca at 3.10 to 3.44 Å", "Sb3": "1 Ni at 2.56 Å, 1 Sb at 3.08 Å and 7 Ca at 3.13 to 3.35 Å"}, "shortest_distances_of_other_pairs_Å": {"Ni–Ni": 3.66}, "lowest_mixture_of_other_formulas": [{"formula": "Ca4Sb3", "space_group": "Pbam", "share_of_atoms": 0.75, "formation_energy_eV_per_atom": -1.21, "structure_is_by_analogy": true}, {"formula": "NiSb", "space_group": "P6_3/mmc", "share_of_atoms": 0.214, "formation_energy_eV_per_atom": -0.273, "structure_is_from": "the Materials Project"}, {"formula": "Ni", "share_of_atoms": 0.036}], "energy_above_that_mixture_meV_per_atom": 83}, "notes_on_the_results": {"notes": ["No lower state came from starting with parallel or opposed spins."], "on_the_method": {"known_error": "On compounds with a large volume per atom in our tests, it missed measured formation enthalpies by 0.06 eV per atom and volumes by 1.7% on average. Its competing phases and elements may have used any of our builds. Put on one zero, their energies agreed within 0.13 meV per atom in nine of ten, but about one magnetic run in fifty ended in another state."}}, "run_times": {"relaxation_and_ground_state": ["The learned potential PET-OMat, first guess at the structure, which DFT may not use (14 atoms): 10 s on 4 vCPUs (AMD EPYC).", "r²SCAN+rVV10 single point (14 atoms, 30 k-points, spin-polarised): 39 s on 4 vCPUs (Intel Xeon).", "r²SCAN+rVV10 single point, 12 runs: from 5 s (14 atoms, 120 k-points, light settings) to 53 s (28 atoms, 60 k-points, spin-polarised, light settings) on 16 vCPUs, summing to 3.7 min.", "r²SCAN+rVV10 relaxation (14 atoms, 120 k-points, 6 steps): 25 s on 16 vCPUs (Intel Xeon).", "r²SCAN+rVV10 single point with band energies (14 atoms, 144 k-points, bands at 232 k-points): 56 s on 16 vCPUs (Intel Xeon).", "r²SCAN+rVV10 single point with density of states (14 atoms, 100 k-points, 800-point k-mesh for the density of states): 47 s on 16 vCPUs (Intel Xeon).", "r²SCAN+rVV10+SOC single point with density of states (14 atoms, 100 k-points, 800-point k-mesh for the density of states): 65 s on 16 vCPUs (AMD EPYC).", "Together these used 1.9 vCPU-hours."]}}